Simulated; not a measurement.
{"formula": "Mg14CoCrO16", "space_group": "P4/mmm", "property": "magnetocrystalline anisotropy and orbital moments", "method": {"name": "r²SCAN with spin–orbit coupling, by second variation with a local stand-in for r²SCAN's exchange–correlation kernel in the spins' response", "program": "dft", "known_error": "On 20 ferromagnetic metals in our tests, given their measured structures and orders, it had the measured easy direction for 15 and the anisotropy constant within a factor of two for 10, but another order can reverse its sign."}, "notes": ["These values belong to the calculated collinear order, which may well not be the real one, and another order would have others.", "The finest k-mesh has 1,800 points, with 166 empty bands and a smearing of 0.1 eV.", "An element's sites are numbered as they come in the structure.", "The remaining notes are on the crystal's structure and ground state.", "r²SCAN+U can choose the wrong magnetic order, or give one to a crystal that really has none."], "caution": "The crystal's structure or ground state is in some doubt; see the notes after the results.", "structure": {"cell": {"a": 8.42, "c": 4.224}, "sites": [["Mg", "2e", 0, 0.5, 0.5], ["Mg", "4k", 0.2462, 0.2462, 0.5], ["Mg", "4l", 0.2474, 0, 0], ["Mg", "4n", 0.2481, 0.5, 0], ["Co", "1b", 0, 0, 0.5], ["Cr", "1d", 0.5, 0.5, 0.5], ["O", "1a", 0, 0, 0], ["O", "1c", 0.5, 0.5, 0], ["O", "2f", 0, 0.5, 0], ["O", "4j", 0.2505, 0.2505, 0], ["O", "4m", 0.2607, 0, 0.5], ["O", "4o", 0.2558, 0.5, 0.5]], "relaxed_in": "r²SCAN+U (U = 2.3 eV on Co and 1 eV on Cr)", "starting_structure": "a calculated one from the Materials Project"}, "values": {"anisotropy_constant_MJ_per_m3": null}, "ground_state": {"method": "r²SCAN+U", "program": "dft", "energy_above_hull_meV_per_atom": 58, "magnetic_order": "ferromagnetic", "kind_of_order_is_decided_in_this_method": false}, "notes_on_the_results": {"notes": ["None of the figures below is given as a value, since it is an oxide or a halide that comes out as a metal, which is often false and then spoils the anisotropy.", "Spin–orbit coupling is added to the collinear state by second variation. In r²SCAN the spin moments within atomic spheres are Co 2.15, Cr 2.79, O1 0.07 μB. This calculation leaves out the U, so its moments and gap differ from the ground state's. The net spin moment gives μ₀M = 0.23 T. The magnetic atoms are taken to be those of Co and Cr.", "The easiest direction comes out as c. Spins along [110] cost 1.09 meV per magnetic atom more, and along [1 −1 0], the hardest, 1.09. The barrier between the first two is K = 1.17 MJ/m³, to within about 0.05 from the k-points and their smearing. The order has less symmetry than the crystal, and these directions are for one of its domains.", "Orbital moments within atomic spheres, in second variation, with the spins along c and then along [110], and positive where parallel to the atom's spin: Co 0.159 and 0.081; Cr −0.027 and −0.020; O1 0.006 and −0.001 μB.", "The remaining notes are on the crystal's structure and ground state.", "The lowest calculated mixture of competing phases rests on the fitted energy of Co, with which that metal's compounds are usually off by 0.1 eV for each of its atoms, and seldom by over 0.3. Alloys and other metal-rich compounds of Co are left out in r²SCAN+U, and one of them might lower the mixture.", "The magnetic order is undecided, since the lowest states are too close to rank with confidence.", "The ground state's Fermi level lies about 1.1 eV below a gap of about 0.4 eV, with 2 holes between them for every 32 atoms.", "The crystal comes out as a metal with its U, which suits insulators: a U favours moments, and an order of charges or orbitals that would open a gap can be missed."]}, "run_times": {"this_property": ["r²SCAN single point with force-theorem magnetic anisotropy, 2 runs (32 atoms, 225 k-points, spin-polarised): 78 s and 11 min (1,800-point k-mesh for the non-self-consistent bands) on 16 vCPUs.", "pymatgen, Ewald sums of magnetic dipoles: 1 s on 4 vCPUs (AMD EPYC).", "Together these used 3.3 vCPU-hours."]}}